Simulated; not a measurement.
{"material": "amorphous SiO₂/largely crystalline HfO₂ with an oxide layer of 50% Gd and 50% P", "family": "dipole layers between amorphous silica and largely crystalline hafnia", "design": {"dopant": "P", "codopant": "Gd", "share": 50}, "added_cations_1e14_per_cm2": {"Gd": 3.63, "P": 3.63}, "method": "Learned potentials made this structure. NEP89 quenched the two films, and PET-MAD relaxed them, and then, with every mass set to 25 u, melted the middle of the stack at 5000 K, held it at 3200 K for 4.5 ps, cooled it to 1400 K in 9 ps and then to 100 K, and relaxed it. r²SCAN in VASP at 420 eV (PAW, Γ point, dipole correction) then relaxed it for up to 12 steps, towards 0.12 eV/Å. Atoms tagged 0 stayed where the potentials put them, and those tagged 2 moved as one body. A threshold shift is the vacuum step of a blank, which is the same stack with a layer of HfO₂, less this stack's. The learned potential is poor for open 4f shells, so it melted Y in place of Gd, and only the DFT relaxation tells the two apart. There Gd is trivalent, with its 4f electrons held in the core, so their levels are left out of the gap. In trials with P alone, no chain of bonds joined the silica to the hafnia in 3 of 16 cells. The shift of such a cell is that of two separate faces with the oxide between them, and not of a bonded gate stack. Our DFT code has no PAW file of Eu, Gd or Yb with 4f in the core, so VASP calculated these cells. The undoped ones are our DFT code's.", "check_against_measurements": "This method missed its check: for six elements, differences between mean shifts were 0.32 V off, where 0.25 was allowed and predicting no change gives 0.44. That supports a large change's direction, and not its size. The other quantities are unchecked. Measured with Gd alone, in other stacks: about −0.35 V from a cap of unknown dose, though +0.11 V without the gate's silicon overlayer (Caraveo-Frescas et al., Applied Physics Letters, 2012). No measured shift was compared for P.", "limits": "There is no silicon channel, gate metal or fixed charge, and the layer was put at the interface by hand. The potentials have no explicit long-range electrostatics. PET-MAD's energies favour large dipoles more than r²SCAN's do, so it probably exaggerates differences between layers. The slab's free faces can set its gap. The melt's height is fixed by an assumed volume for each oxide, which the added thickness mostly repeats.", "note": "This is one small glass. Its step scatters from glass to glass by 0.6 to 1.2 V, depending on the layer, so only the mean of many is a prediction. A state's shares are of its weight inside VASP's PAW spheres, and another division would give other shares.", "zero_of_the_shifts": "The blank only adds HfO₂ to HfO₂, which should shift nothing, yet its vacuum step lies 0.26 ± 0.05 V from that of the stack with no layer, for an unknown cause. So the zero of these shifts is unsure by about that much, and those from the blank were mostly more negative than the measured ones.", "threshold_shift_of_all_cells_V": {"mean": -0.364, "standard_error": 0.089, "cells": 127, "mean_from_the_stack_with_no_layer": -0.092}, "r2SCAN": {"vacuum_step_hafnia_less_silica_eV": -0.654, "slab_gap_eV": 3.987, "highest_filled_state_shares": {"O": 0.95, "Si": 0.0, "Hf": 0.01, "Gd": 0.04, "P": 0.0}, "lowest_empty_state_shares": {"O": 0.14, "Si": 0.0, "Hf": 0.86, "Gd": 0.0, "P": 0.0}, "threshold_shift_V": -0.715, "largest_force_left_eV_per_angstrom": 0.182, "dopants": {"Gd": {"effective_coordination_number": 5.18, "oxygen_bond_angstrom": 2.256, "share_of_its_oxygens_on_Si": 0.37, "share_of_its_oxygens_on_Hf": 0.42}, "P": {"effective_coordination_number": 3.89, "oxygen_bond_angstrom": 1.53, "share_of_its_oxygens_on_Si": 0.21, "share_of_its_oxygens_on_Hf": 0.36}}, "Si_O_Si_bridges": 42, "oxygens_on_one_Si": 11, "O_O_bonds": 0}, "structure_from_the_learned_potentials": {"cell_angstrom": [10.5, 10.5, 30.0], "elements": "O O Si O O O O Si Si O O Si O O O Si O O Si Si Si O O Si O O O Si O O Si Si O O O O O Si Si O O O Si Si O O Si O O Si O O O O O O O O O Si O Si Si O O O O Si Si O O Si Hf O O O Hf Hf O O O Hf O Hf O Hf Hf O O Hf Hf O O O O Hf O O O O Hf Hf O Hf Hf O O O O O O O O O Hf Hf Hf Hf O O O O O Hf O O Hf O O O O Hf O O O Hf Hf O O O Hf O O O Gd P O O O Gd O O O Gd O P O Gd O O P O O O O P O O", "tags": "100010111010110001101101111100110011101101010001000101011110010100001000112212121111212222222122211212122112112211121222122111111112122211221221111111111111111111111111", "positions_angstrom": [[7.578, 2.524, 12.546], [0.514, 7.755, 8.07], [7.578, 5.099, 6.109], [5.448, 2.96, 7.463], [9.785, 1.594, 11.19], [6.96, 9.418, 5.892], [8.904, 7.902, 11.887], [2.806, 3.65, 13.056], [2.818, 0.439, 9.574], [1.35, 4.02, 5.525], [1.904, 5.634, 16.636], [0.034, 3.964, 6.509], [1.403, 1.201, 9.825], [2.8, 2.098, 21.124], [3.249, 5.728, 5.755], [6.077, 6.374, 8.363], [7.47, 6.648, 5.535], [9.903, 6.711, 9.82], [10.478, 0.592, 10.176], [3.808, 7.034, 6.519], [5.295, 6.83, 11.241], [4.356, 3.423, 12.986], [5.039, 7.69, 5.69], [1.494, 5.688, 15.094], [10.499, 9.488, 10.406], [8.651, 0.081, 12.944], [7.44, 0.74, 10.656], [5.685, 6.83, 13.999], [6.71, 7.757, 7.796], [0.316, 5.029, 7.7], [7.734, 10.453, 9.338], [4.201, 9.616, 12.128], [4.504, 6.445, 7.893], [2.979, 3.756, 7.596], [6.816, 9.523, 17.234], [5.08, 8.438, 11.368], [2.317, 4.729, 14.133], [4.164, 3.02, 8.42], [9.413, 8.178, 10.429], [8.208, 4.578, 15.861], [4.05, 3.232, 5.272], [1.901, 5.748, 9.498], [5.555, 2.891, 5.857], [8.36, 1.284, 11.973], [9.461, 0.794, 8.703], [3.743, 1.508, 8.828], [9.966, 0.881, 7.173], [8.256, 8.953, 9.464], [0.534, 10.145, 6.861], [2.902, 4.169, 6.005], [2.411, 9.718, 8.6], [6.176, 6.381, 9.951], [6.595, 4.036, 5.345], [6.132, 6.316, 12.532], [0.008, 2.388, 6.897], [3.449, 8.779, 15.625], [4.086, 6.826, 14.037], [3.838, 6.15, 11.141], [9.646, 9.737, 15.617], [0.559, 6.25, 8.711], [9.084, 4.483, 5.943], [2.976, 7.994, 14.326], [1.488, 8.949, 7.515], [4.136, 3.998, 9.721], [8.576, 0.774, 6.363], [6.12, 1.372, 5.682], [6.996, 5.216, 7.644], [7.029, 0.372, 6.618], [2.999, 4.965, 10.444], [2.605, 8.134, 6.629], [6.599, 0.377, 8.242], [6.583, 7.89, 6.171], [3.949, 0.524, 20.515], [8.175, 9.066, 21.036], [6.446, 5.579, 24.72], [1.527, 0.331, 22.914], [3.72, 3.874, 20.546], [2.638, 9.078, 23.196], [0.358, 7.448, 18.942], [9.304, 3.83, 22.715], [6.009, 3.429, 15.581], [4.035, 7.111, 20.561], [0.313, 9.28, 20.542], [9.521, 3.795, 20.436], [4.003, 2.081, 24.684], [1.757, 8.9, 19.112], [0.051, 0.328, 24.301], [4.057, 0.332, 22.72], [9.252, 2.081, 24.675], [2.641, 2.081, 23.205], [7.888, 5.578, 23.192], [9.25, 5.584, 24.671], [6.447, 9.074, 24.72], [2.808, 5.612, 21.167], [1.194, 2.079, 24.728], [5.302, 0.326, 24.305], [4.054, 3.828, 22.721], [5.716, 7.62, 19.588], [2.851, 7.221, 18.98], [6.773, 3.827, 22.913], [6.904, 5.726, 19.379], [5.301, 7.326, 24.298], [0.092, 1.952, 20.308], [5.302, 3.827, 24.306], [7.889, 2.078, 23.198], [3.835, 1.174, 15.208], [5.0, 2.398, 19.911], [1.524, 3.829, 22.915], [8.384, 0.253, 18.997], [3.15, 9.055, 20.909], [9.301, 7.328, 22.709], [6.774, 0.328, 22.911], [8.106, 5.727, 21.067], [7.743, 3.834, 19.429], [6.877, 1.934, 19.446], [0.049, 3.829, 24.304], [8.066, 0.547, 16.731], [2.638, 5.581, 23.198], [1.193, 5.582, 24.722], [9.305, 0.333, 22.713], [2.982, 8.928, 12.98], [4.052, 7.326, 22.714], [6.446, 2.075, 24.724], [7.06, 9.053, 19.193], [8.116, 1.949, 21.099], [0.087, 5.523, 20.526], [9.533, 0.326, 20.682], [5.809, 0.021, 19.889], [2.658, 0.33, 19.008], [7.094, 2.002, 17.54], [2.548, 4.071, 18.974], [0.049, 7.328, 24.296], [10.464, 3.857, 18.623], [1.52, 7.329, 22.904], [4.004, 9.077, 24.67], [7.888, 9.078, 23.19], [1.073, 5.584, 18.447], [7.01, 0.679, 15.128], [6.772, 7.328, 22.903], [1.195, 9.076, 24.72], [9.583, 7.306, 20.54], [9.253, 9.08, 24.666], [4.002, 5.582, 24.676], [5.197, 5.287, 20.327], [8.493, 8.691, 13.801], [6.626, 4.682, 16.054], [1.555, 7.216, 14.505], [10.416, 5.183, 14.953], [2.004, 2.498, 16.278], [5.254, 9.869, 15.437], [2.227, 4.069, 11.574], [10.251, 1.082, 17.027], [1.115, 9.492, 17.228], [5.862, 2.141, 13.732], [3.508, 10.465, 10.923], [2.401, 1.638, 15.114], [6.362, 5.148, 17.481], [1.409, 2.252, 18.425], [5.087, 0.04, 13.094], [1.367, 0.369, 15.131], [0.371, 10.381, 16.263], [6.207, 5.848, 15.155], [9.792, 5.917, 17.265], [8.191, 7.325, 19.038], [8.718, 6.989, 15.243], [9.294, 5.762, 15.864], [6.33, 8.278, 14.301], [2.097, 2.238, 13.706]]}, "structure_after_r2SCAN": {"cell_angstrom": [10.5, 10.5, 30.0], "elements": "O O Si O O O O Si Si O O Si O O O Si O O Si Si Si O O Si O O O Si O O Si Si O O O O O Si Si O O O Si Si O O Si O O Si O O O O O O O O O Si O Si Si O O O O Si Si O O Si Hf O O O Hf Hf O O O Hf O Hf O Hf Hf O O Hf Hf O O O O Hf O O O O Hf Hf O Hf Hf O O O O O O O O O Hf Hf Hf Hf O O O O O Hf O O Hf O O O O Hf O O O Hf Hf O O O Hf O O O Gd P O O O Gd O O O Gd O P O Gd O O P O O O O P O O", "tags": "100010111010110001101101111100110011101101010001000101011110010100001000112212121111212222222122211212122112112211121222122111111112122211221221111111111111111111111111", "positions_angstrom": [[7.52, 2.567, 12.508], [0.514, 7.755, 8.07], [7.578, 5.099, 6.109], [5.448, 2.96, 7.463], [9.787, 1.654, 11.179], [6.96, 9.418, 5.892], [8.812, 7.961, 11.874], [2.719, 3.656, 13.088], [2.814, 0.442, 9.572], [1.35, 4.02, 5.525], [1.751, 5.713, 16.675], [0.034, 3.964, 6.509], [1.396, 1.202, 9.811], [2.67, 2.222, 21.168], [3.249, 5.728, 5.755], [6.077, 6.374, 8.363], [7.47, 6.648, 5.535], [9.917, 6.732, 9.833], [10.467, 0.618, 10.188], [3.808, 7.034, 6.519], [5.288, 6.827, 11.253], [4.271, 3.434, 13.014], [5.039, 7.69, 5.69], [1.382, 5.687, 15.118], [10.477, 9.514, 10.426], [8.682, 0.186, 12.988], [7.486, 0.724, 10.662], [5.596, 6.829, 14.015], [6.71, 7.757, 7.796], [0.316, 5.029, 7.7], [7.742, 10.449, 9.33], [4.161, 9.607, 12.131], [4.504, 6.445, 7.893], [2.979, 3.756, 7.596], [6.682, 9.592, 17.317], [5.063, 8.434, 11.391], [2.224, 4.706, 14.192], [4.164, 3.02, 8.42], [9.396, 8.193, 10.433], [8.081, 4.603, 15.87], [4.05, 3.232, 5.272], [1.898, 5.743, 9.497], [5.555, 2.891, 5.857], [8.365, 1.346, 11.976], [9.461, 0.794, 8.703], [3.743, 1.508, 8.828], [9.966, 0.881, 7.173], [8.274, 8.951, 9.412], [0.534, 10.145, 6.861], [2.902, 4.169, 6.005], [2.411, 9.718, 8.6], [6.17, 6.392, 9.955], [6.595, 4.036, 5.345], [6.105, 6.315, 12.563], [0.008, 2.388, 6.897], [3.296, 8.762, 15.575], [3.996, 6.818, 13.987], [3.837, 6.139, 11.137], [9.529, 9.751, 15.706], [0.559, 6.25, 8.711], [9.084, 4.483, 5.943], [2.866, 7.972, 14.267], [1.488, 8.949, 7.515], [4.111, 3.982, 9.733], [8.576, 0.774, 6.363], [6.12, 1.372, 5.682], [6.996, 5.216, 7.644], [7.029, 0.372, 6.618], [2.979, 4.959, 10.46], [2.605, 8.134, 6.629], [6.599, 0.377, 8.242], [6.583, 7.89, 6.171], [3.827, 0.649, 20.58], [8.045, 9.183, 21.087], [6.323, 5.705, 24.757], [1.404, 0.457, 22.951], [3.574, 3.996, 20.585], [2.515, 9.204, 23.233], [0.248, 7.546, 19.013], [9.181, 3.955, 22.752], [5.871, 3.461, 15.648], [3.902, 7.223, 20.605], [0.172, 9.419, 20.576], [9.366, 3.887, 20.472], [3.881, 2.207, 24.721], [1.634, 9.017, 19.195], [-0.071, 0.453, 24.338], [3.934, 0.457, 22.757], [9.13, 2.206, 24.712], [2.518, 2.206, 23.242], [7.765, 5.704, 23.229], [9.128, 5.709, 24.708], [6.325, 9.2, 24.757], [2.68, 5.734, 21.211], [1.072, 2.205, 24.765], [5.18, 0.451, 24.342], [3.932, 3.954, 22.758], [5.599, 7.723, 19.669], [2.757, 7.384, 19.022], [6.651, 3.952, 22.95], [6.765, 5.836, 19.423], [5.178, 7.452, 24.335], [-0.059, 2.068, 20.376], [5.179, 3.953, 24.343], [7.767, 2.204, 23.235], [3.693, 1.154, 15.226], [4.851, 2.505, 19.959], [1.402, 3.955, 22.952], [8.247, 0.349, 19.048], [3.012, 9.17, 20.978], [9.179, 7.453, 22.746], [6.651, 0.453, 22.948], [7.951, 5.853, 21.109], [7.582, 3.936, 19.498], [6.724, 2.038, 19.495], [-0.074, 3.954, 24.34], [7.934, 0.606, 16.809], [2.515, 5.706, 23.235], [1.071, 5.707, 24.759], [9.183, 0.458, 22.75], [2.905, 8.912, 12.924], [3.929, 7.452, 22.751], [6.324, 2.201, 24.761], [6.923, 9.155, 19.273], [7.97, 2.054, 21.142], [-0.087, 5.619, 20.541], [9.387, 0.442, 20.728], [5.681, 0.134, 19.958], [2.558, 0.42, 19.079], [6.951, 2.059, 17.594], [2.382, 4.197, 19.028], [-0.074, 7.454, 24.332], [10.297, 3.947, 18.658], [1.398, 7.455, 22.94], [3.881, 9.202, 24.707], [7.765, 9.203, 23.227], [0.891, 5.673, 18.476], [6.943, 0.683, 15.169], [6.649, 7.454, 22.94], [1.073, 9.201, 24.757], [9.439, 7.415, 20.579], [9.13, 9.205, 24.703], [3.88, 5.707, 24.713], [5.038, 5.394, 20.318], [8.376, 8.769, 13.817], [6.507, 4.713, 16.101], [1.45, 7.177, 14.431], [10.311, 5.149, 15.008], [1.898, 2.527, 16.296], [5.133, 9.862, 15.529], [2.178, 4.092, 11.594], [10.094, 1.176, 17.03], [0.995, 9.638, 17.324], [5.816, 2.152, 13.751], [3.502, 10.467, 10.916], [2.276, 1.656, 15.139], [6.279, 5.211, 17.52], [1.283, 2.336, 18.478], [5.03, 0.031, 13.116], [1.218, 0.413, 15.17], [0.229, 10.453, 16.316], [6.07, 5.867, 15.204], [9.637, 5.991, 17.272], [8.058, 7.433, 19.083], [8.623, 6.971, 15.18], [9.176, 5.774, 15.866], [6.211, 8.284, 14.342], [1.999, 2.241, 13.722]]}, "run_times": ["melt and quench of 2 cells with the learned potential PET-MAD, 64 runs (168 atoms): 2,026 to 5,715 s each on 4 vCPUs (AMD EPYC, Intel Xeon).", "r²SCAN relaxation in VASP, 127 runs (168 atoms): 1,042 to 12,945 s each on 16 vCPUs (AMD EPYC, Intel Xeon).", "HSE06 single point in VASP, 4 runs (168 atoms): 2,112 to 3,821 s each on 16 vCPUs (AMD EPYC)."]}